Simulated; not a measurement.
{"formula": "CeMgCu2", "space_group": "P6_3/mmc", "property": "a calculation that gave no result", "of": {"calculation": "small strains"}, "method": {"name": "small strains, for the crystal as relaxed in r²SCAN", "program": "The DFT code for the ground state"}, "notes": ["The remaining notes are on the crystal's structure and ground state.", "r²SCAN leaves the 4f electron of trivalent Ce at the Fermi level, which can make an insulator a metal. A partly filled 4f shell has several states in r²SCAN, and a calculation can end in one that is up to 0.1 eV per atom above the lowest.", "r²SCAN can give a metal moments that are too large, or that the real one lacks, and can choose the wrong order."], "caution": "The crystal's structure or ground state is in some doubt; see the notes after the results.", "structure": {"cell": {"a": 4.613, "c": 8.568}, "sites": [["Ce", "2c", "1/3", "2/3", 0.25], ["Mg", "2a", 0, 0, 0], ["Cu", "4f", "1/3", "2/3", 0.5842]], "relaxed_in": "r²SCAN", "starting_structure": "a calculated one from the Materials Project"}, "ground_state": {"method": "r²SCAN", "program": "dft", "energy_above_hull_meV_per_atom": 19, "magnetic_order": "ferrimagnetic"}, "notes_on_the_results": {"notes": ["A strained cell's electrons did not reach self-consistency.", "The remaining notes are on the crystal's structure and ground state.", "Learned potentials relaxed some other structures of this formula and put them higher, and DFT didn't calculate them, so one may still be lower.", "A distortion to a lower symmetry shifts atoms by up to 0.01 Å, which is averaged out in the structure that is given."]}, "run_times": {"this_calculation": ["r²SCAN relaxation in a fixed cell for the elastic constants, with its SCF unconverged, 13 runs (16 atoms, 864 k-points, spin-polarised): 30 min to 2.0 h each on 16 vCPUs (AMD EPYC), summing to 11 h.", "r²SCAN relaxation in a fixed cell for the elastic constants, 4 runs (16 atoms, 864 k-points, spin-polarised): from 40 min (6 steps) to 2.4 h (7 steps) on 16 vCPUs (AMD EPYC), summing to 5.3 h.", "Together these used 258 vCPU-hours."]}}